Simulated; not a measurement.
{"formula": "Ti3AuC", "space_group": "Pm-3m", "property": "orbital make-up of the electronic states", "method": {"name": "r²SCAN, with Löwdin's projections of the states", "program": "our DFT code", "known_error": "In our tests on 61 crystals, our DFT code and VASP agreed within 0.05 eV on a centre and 1 point on a share nine times in ten, but another choice of orbitals often changes a share by 10 to 60% of itself, and typically moves a centre by 0.1 eV, or by 0.3 for an early metal's d and 0.7 for a metal's p."}, "notes": ["Our DFT code projects the states on free atoms' orbitals, made orthogonal by Löwdin's method, and our own script averages over energy, so counts and shares are approximate.", "A shell's centre is the mean energy of the middle 80% of its filled states, over all its element's atoms, and its marks are the means around their 10% and 90% points. Its count includes its share of the bonds, so a formally empty shell has one too.", "Energies are from the Fermi level, and states are counted down to −12 eV, or −17 for Ti 3d and C 2p. A shell may have gaps between its marks, so its centre is a mean and needn't be a level. Weight in a distant band can pull a mark far out, and the centre too.", "Densities of states are of both spins, and are converged to about 5%, except beside narrow peaks and in dips. Those at the Fermi level are averaged over about 0.1 eV, so beside a steep edge they take in its tail.", "The rest of the states lies in shells that aren't named, such as most elements' outer s, or in no orbital, as between the atoms. Most metals' empty p shells aren't projected on, so their neighbours' counts and shares take in part of that weight.", "These states are calculated without spin–orbit coupling, which would split Au 5d."], "values": {"filled_shells": {"Ti 3d": {"electrons_per_atom": 2.8, "centre_eV": -2.23, "lower_mark_eV": -5.9, "upper_mark_eV": -0.5}, "Au 5d": {"electrons_per_atom": 9.5, "centre_eV": -5.1, "lower_mark_eV": -5.6, "upper_mark_eV": -4.2}, "C 2p": {"electrons_per_atom": 3.4, "centre_eV": -3.7, "lower_mark_eV": -5.7, "upper_mark_eV": -2.2}}, "states_at_the_fermi_level_per_eV_per_atom": 0.38, "mean_states_per_eV_per_atom_in_ranges_from_the_fermi_level": {"−1.5 to 0 eV": 0.73, "−0.3 to 0 eV": 0.35, "0 to 0.3 eV": 0.65, "0 to 1.5 eV": 0.99}, "shares_at_the_fermi_level_percent": {"Ti 3d": 90, "Au 5d": 6, "C 2p": 2, "the rest": 2}, "states_at_the_fermi_level_per_eV_per_atom_of_its_element": {"Ti 3d": 0.56, "Au 5d": 0.1, "C 2p": 0.037}}, "structure": {"cell": {"a": 4.163}, "sites": [["Ti", "3c", 0, 0.5, 0.5], ["Au", "1a", 0, 0, 0], ["C", "1b", 0.5, 0.5, 0.5]], "relaxed_in": "r²SCAN", "starting_structure": "a calculated one from the Alexandria database"}, "ground_state": {"method": "r²SCAN", "program": "our DFT code", "energy_above_hull_meV_per_atom": 0, "magnetic_order": "none"}, "notes_on_the_results": {"notes": ["Within 1.5 eV of the Fermi level the density of states, per eV and atom and averaged over about 0.1 eV, is highest (1.67) at −1.00 eV. It stays above half of that from −1.18 to −0.68 eV. Within 1.5 eV of the Fermi level it is lowest (0.26) at −0.40 eV."]}, "run_times": {"this_property": ["Our DFT code, r²SCAN single point with density of states (5 atoms, 9×9×9 k-mesh, 16×16×16 k-mesh for the density of states): 13 s on 4 vCPUs (AMD EPYC)."]}}